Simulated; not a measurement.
{"material": "a (110) superlattice of rock-salt MgO and CaO, with 1 and 1 planes of cations in turn, stress-free", "wanted": "its permittivity, soft modes and gap, as a capacitor's dielectric", "series": ["a (110) superlattice of rock-salt MgO and another oxide, with 1 and 1 planes of cations in turn, stress-free: that oxide changes", "a (hkl) superlattice of rock-salt MgO and CaO, with 1 and 1 planes of cations in turn, stress-free: the layers' plane changes", "a (110) superlattice of rock-salt MgO and CaO, stress-free: the number of planes of each changes"], "method": "Plane-wave PAW DFT in VASP 6.6.1 (a patched build, r10), at 0 K and without spin, in a neutral periodic cell, Mg₂Ca₂O₄. It has a cutoff of 600 eV, mostly the GW potentials, a correction for Pulay stress, and 27 k-points, moved a quarter of a step off Γ. The learned potential PET-MAD searched for distortions from 34 shaken starts, and PBEsol relaxed its lowest minimum. Each functional relaxed the atoms and the lattice itself, and went on downhill wherever a vibration at Γ was unstable, alone or with a strain, whose stiffness was taken from the learned potential. So only distortions with this cell's period were tried. Force constants are by central differences: along all 21 directions in PBEsol, and along the soft and polar ones (10 in r²SCAN+rVV10 and 10 in the LDA) in the others, with PBEsol's between the rest. Optical permittivities and Born charges are by perturbation theory, which VASP doesn't have for meta-GGAs. So each permittivity that is labelled r²SCAN+rVV10 has that functional's structure and forces, but PBEsol's optical part and Born charges on that structure. For fields of 1 MV/cm, the atoms are relaxed at fixed strain under the field's forces on their zero-field Born charges, with the symmetry that the field leaves. Gaps are on a finer mesh through Γ. A hybrid's is for the r²SCAN+rVV10 structure, as PBEsol's gap there plus the hybrid's change from it on a coarse mesh. The dielectric-dependent hybrid is PBE0 with its share of exact exchange set to 1 over PBEsol's mean optical permittivity there. G₀W₀'s gap is likewise PBEsol's plus its change, from PBEsol's orbitals in the primitive cell, with full-frequency screening and the basis extrapolated from cutoffs of 250 and 400 eV.", "definitions": "Permittivities are relative and at fixed strain, for one domain with classical ions at 0 K, and have no part from moving walls, hopping defects or carriers. a, b and c are the conventional axes of the ideal rock-salt structure, as this cell deforms them. Where it shears them, values along a, b and c are along the three perpendicular directions that lie nearest to them. A mean is a third of the trace. A numerical range is for every force constant being 0.1 eV/Å² stiffer or softer, and a permittivity is given as over a value where a direction that carries a dipole is too flat to resolve. The permittivity between two fields is the change in electric displacement over the change in field, each applied to the relaxed cell. An axis's soft mode is the lowest transverse vibration that gives at least a tenth of the ions' permittivity along it, or else the one that gives most. Where several give about a tenth, a slight change in the forces can change which that is. A negative frequency is an imaginary one. A polar distortion is one that allows a polarisation which the ions on their ideal sites wouldn't, and may be only a dopant's off-centring. Shifts are from the nearest ideal sites, less the anions' mean shift. Their polarisation has no part from the electrons, and includes that of the atoms that move around a dopant or vacancy, which isn't ferroelectricity. Space groups hold within 0.012 Å, and coordinations are Hoppe's effective ones. A cell's framework is the bonds of the cations on Mg's sites, up to 1.3 times each one's mean length. The cell counts as its phase while it keeps most of the ideal framework's bonds, gains few others, and keeps roughly its shape, so it may be tilted, distorted, or rebuilt around a dopant.", "known_errors": ["Against measurements, where the first method is judged by marks that were set beforehand. In these checks alone, a cell with any polar distortion counts as having a 1/ε of 0, since none of the measured crystals is ferroelectric.", "1/ε of rock-salt oxides at room temperature, in r²SCAN+rVV10, PBEsol and the LDA: 4 values are off by a mean 20%, 32% and 29%, or with signs −18%, −32% and −27% (mark 20%). That passes.", "1/ε between undoped oxides or their axes, in r²SCAN+rVV10, PBEsol and the LDA: 20 changes are off by 23%, 24% and 26% of their mean size (mark 50%); the sign is right in 20, 20 and 20 of 20 (mark 80%). That passes. Scored again afterwards, with each polar cell's own permittivity: 20 changes are off by 24%, 26% and 26% of their mean size; the sign is right in 20, 19 and 20 of 20.", "The permittivity in a field has no check against measurements for such oxides.", "Undoped oxides' soft modes at room temperature, in r²SCAN+rVV10, PBEsol and the LDA: 11 values are off by a mean 17%, 27% and 15%, or with signs −14%, −27% and −9% (mark 15%). That misses.", "Undoped oxides' lattice constants at room temperature, in r²SCAN+rVV10, PBEsol and the LDA: 12 values are off by a mean 0.2%, 0.3% and 1.2%, or with signs −0.2%, −0.3% and −1.2% (mark 0.5%). That passes.", "Undoped oxides' optical permittivity, which for the first method is PBEsol's on its structure, in r²SCAN+rVV10, PBEsol and the LDA: 7 values are off by a mean 15%, 16% and 15%, or with signs 15%, 16% and 15% (mark 10%). That misses.", "Undoped oxides' gaps, mostly optical ones, in HSE06, the dielectric-dependent hybrid, r²SCAN+rVV10, PBEsol and the LDA: 18 values are off by a mean 8%, 6%, 29%, 42% and 40%, or with signs −2.6%, 3.0%, −29%, −42% and −40% (mark 10%); 11 changes are off by 38%, 20%, 38%, 48% and 43% of their mean size (mark 50%); the sign is right in 10, 11, 10, 9 and 10 of 11 (mark 80%). That passes.", "No superlattice has a check against measurements.", "Measured films of about Mg₁₃Be₃O₁₆ have a permittivity of 18 (Lee and others), nearly twice MgO's, which this method misses: r²SCAN+rVV10 gives about 9.6, against MgO's 9.5.", "A finer k-mesh moved a soft mode's force constant by up to 0.1 eV/Å² in rutile, anatase and SrTiO₃, which is about 3% of a permittivity of 100, and 30% of one of 1,000. Equivalent axes can differ by as much. Four cases were repeated whole on finer meshes, which moved their gaps by under 1%.", "In the first 63 repeats in Quantum ESPRESSO, with other potentials, PBEsol's 1/ε differed by a median 3%. Soft crystals differed more: KTaO₃'s permittivity was about 330 here and 2,500 there, and BaO's 109 and 75.", "The learned potential slightly favours polar forms. Of the first 135 cells that were searched again from another seed, two ended lower, by 1 and 4 meV per formula unit. "], "static_permittivity_normal_to_the_layers": {"r²SCAN+rVV10": 36.8, "PBEsol": 34.2, "LDA": 29.1}, "static_permittivity_along_a_b_c": {"r²SCAN+rVV10": [36.8, 36.8, 51.3], "PBEsol": [34.2, 34.2, 44.0], "LDA": [29.1, 29.1, 36.6]}, "mean_static_permittivity": {"r²SCAN+rVV10": 41.6, "PBEsol": 37.5, "LDA": 31.6}, "optical_permittivity_along_a_b_c": {"PBEsol on the r²SCAN+rVV10 structure": [3.71, 3.71, 3.68], "PBEsol": [3.72, 3.72, 3.68], "LDA": [3.68, 3.68, 3.64]}, "normal to the layers": {"static_permittivity's_numerical_range": {"r²SCAN+rVV10": [34.4, 39.6], "PBEsol": [32.2, 36.5], "LDA": [27.7, 30.6]}, "permittivity_between_fields_of_±1_MV_per_cm": {"r²SCAN+rVV10": 36.8, "PBEsol": 34.2, "LDA": 29.0}, "polarisation_gained_in_each_field_uC_per_cm2": {"r²SCAN+rVV10": [3.17, 3.17], "PBEsol": [2.94, 2.94], "LDA": [2.48, 2.48]}, "energy_stored_in_each_field_J_per_cm3": {"r²SCAN+rVV10": [1.59, 1.59], "PBEsol": [1.49, 1.49], "LDA": [1.24, 1.24]}}, "soft_mode_along_a_b_c_per_cm": {"r²SCAN+rVV10": [131, 131, 112], "PBEsol": [138, 138, 123], "LDA": [153, 153, 138]}, "its_share_of_the_ions'_permittivity": {"r²SCAN+rVV10": [0.93, 0.93, 0.96], "PBEsol": [0.92, 0.92, 0.95], "LDA": [0.91, 0.91, 0.95]}, "the_cell's_lowest_and_highest_optical_vibration_per_cm": {"PBEsol": [116, 500]}, "gap_eV": {"r²SCAN+rVV10": 4.11, "PBEsol": 3.28, "LDA": 3.53, "HSE06": 4.99, "dielectric-dependent hybrid": 5.93, "G₀W₀": 5.68}, "dielectric-dependent_hybrid's_share_of_exact_exchange": 0.27, "space_group": {"r²SCAN+rVV10": "P4/mmm", "PBEsol": "P4/mmm", "LDA": "P4/mmm"}, "a_b_c_A": {"r²SCAN+rVV10": [4.541, 4.541, 4.534], "PBEsol": [4.542, 4.542, 4.536], "LDA": [4.49, 4.49, 4.485]}, "angles_deg": {"r²SCAN+rVV10": [90.0, 90.0, 90.0], "PBEsol": [90.0, 90.0, 90.0], "LDA": [90.0, 90.0, 90.0]}, "volume_per_formula_unit_A3": {"r²SCAN+rVV10": 23.38, "PBEsol": 23.4, "LDA": 22.6}, "mean_polar_shift_of_Mg_along_a_b_c_A": {"r²SCAN+rVV10": [0.0, 0.0, 0.0], "PBEsol": [0.0, 0.0, 0.0], "LDA": [0.0, 0.0, 0.0]}, "what_explains_them_in_r²SCAN+rVV10": {"by_element": {"Mg": {"mean_bond_A": 2.269, "shortest_bond_A": 2.267, "coordination": 6.0, "largest_shift_A": 0.0, "mean_PBEsol_born_charge_along_a_b_c_e": [2.08, 2.08, 2.14]}, "Ca": {"mean_bond_A": 2.269, "shortest_bond_A": 2.267, "coordination": 6.0, "largest_shift_A": 0.0, "mean_PBEsol_born_charge_along_a_b_c_e": [2.36, 2.36, 2.27]}, "O": {"largest_shift_A": 0.0, "mean_PBEsol_born_charge_along_a_b_c_e": [-2.22, -2.22, -2.21]}}, "framework's_bonds": {"ideal": 24, "lost": 0, "new": 0}, "valence_edge": {"over_the_mean_potential_at_the_oxygen_cores_eV": 121.4, "elements'_shares": {"O": 0.97}}, "conduction_edge": {"over_the_mean_potential_at_the_oxygen_cores_eV": 125.51, "elements'_shares": {"Mg": 0.44, "O": 0.37, "Ca": 0.18}}}, "changes": {"from": "rock-salt MgO, stress-free", "1000 over the mean static permittivity": {"r²SCAN+rVV10": -81.7, "PBEsol": -72.4, "LDA": -74.6, "methods_agree_on_the_sign": "yes"}, "the gap, in eV": {"r²SCAN+rVV10": -1.64, "PBEsol": -1.37, "LDA": -1.51, "HSE06": -1.67, "dielectric-dependent hybrid": -2.18, "G₀W₀": -2.12, "methods_agree_on_the_sign": "yes"}}, "r²SCAN+rVV10_structure": {"cell_A": [[4.541, 0.0, 0.0], [0.0, 4.541, 0.0], [0.0, 0.0, 4.534]], "fractional_positions": {"Mg": "0.0000 0.0000 0.0000; 0.5000 0.5000 0.0000", "Ca": "0.0000 0.5000 0.5000; 0.5000 0.0000 0.5000", "O": "0.5000 0.5000 0.5000; 0.5000 0.0000 0.0000; 0.0000 0.5000 0.0000; 0.0000 0.0000 0.5000"}}, "run_times": ["a search with the learned potential PET-MAD, 3 runs (8 to 16 atoms): 26 to 35 s each on 16 vCPUs (AMD EPYC, Intel Xeon).", "PBEsol relaxation in VASP, 6 runs (8 to 16 atoms): 20 to 160 s each on 16 vCPUs (AMD EPYC, Intel Xeon).", "PBEsol forces on displaced atoms in VASP, 3 runs (8 to 16 atoms): 81 to 248 s each on 16 vCPUs (AMD EPYC).", "r²SCAN+rVV10 relaxation in VASP, 3 runs (8 to 16 atoms): 199 to 951 s each on 16 vCPUs (AMD EPYC).", "PBEsol permittivity and Born charges by perturbation theory in VASP, 4 runs (8 to 16 atoms): 63 to 528 s each on 16 vCPUs (AMD EPYC, Intel Xeon).", "r²SCAN+rVV10 forces on displaced atoms in VASP, 3 runs (8 to 16 atoms): 340 to 694 s each on 16 vCPUs (AMD EPYC).", "r²SCAN+rVV10 relaxation under constant forces in VASP (8 atoms): 124 s on 16 vCPUs (AMD EPYC).", "r²SCAN+rVV10 levels on a fine mesh in VASP (8 atoms): 116 s on 16 vCPUs (AMD EPYC).", "PBEsol relaxation under constant forces in VASP (8 atoms): 32 s on 16 vCPUs (AMD EPYC).", "PBEsol levels on a fine mesh in VASP, 4 runs (8 to 16 atoms): 38 to 185 s each on 16 vCPUs (AMD EPYC, Intel Xeon).", "LDA relaxation in VASP, 3 runs (8 to 16 atoms): 26 to 184 s each on 16 vCPUs (AMD EPYC, Intel Xeon).", "LDA forces on displaced atoms in VASP, 3 runs (8 to 16 atoms): 42 to 131 s each on 16 vCPUs (AMD EPYC).", "LDA permittivity and Born charges by perturbation theory in VASP (8 atoms): 69 s on 16 vCPUs (AMD EPYC).", "LDA relaxation under constant forces in VASP (8 atoms): 23 s on 16 vCPUs (AMD EPYC).", "LDA levels on a fine mesh in VASP (8 atoms): 64 s on 16 vCPUs (AMD EPYC).", "HSE06 single point in VASP, 3 runs (8 to 16 atoms): 128 to 238 s each on 32 vCPUs (AMD EPYC, Intel Xeon).", "dielectric-dependent hybrid single point in VASP (8 atoms): 67 s on 32 vCPUs (AMD EPYC).", "PBEsol levels corrected by G₀W₀ in VASP (4 atoms): 670 s on 32 vCPUs (AMD EPYC)."]}